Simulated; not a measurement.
{"step": "MoCl* + H* → Mo* + HCl*", "face": "Mo(111)", "about": "Part of a network of reactions for the thermal atomic layer deposition of Mo on itself. The slab was cut from the crystal at rev-vdW-DF2's lattice (a = 3.149 Å), and is 9.7 Å thick, with its lowest 50% of atoms held. In rev-vdW-DF2 its surface energy is 8% above that of the lowest face that was tried, (110). In rev-vdW-DF2's tests of this slab with Cl, CO and an adatom, a finer k-mesh than the energies' moved an energy of adsorption by up to 0.03 eV (1.5%), a wider cell (where the site was the same) by 0.010 eV (0.6%), and more held layers by 0.06 eV (3.7%), where the percentages are of those energies' mean size.", "method": "Plane-wave PAW DFT in our DFT code. rev-vdW-DF2 made the structures and vibrations, from starts that learned potentials proposed, and r²SCAN+rVV10, optB88-vdW and RPBE are single points on those structures. optB88-vdW is close kin to rev-vdW-DF2, so their agreement shows little, and RPBE has no dispersion, so it binds large fragments too weakly. A star marks what is adsorbed. Each fragment is alone in its cell on a clean face, where a film that grows is crowded and rough. Energies are electronic, with no zero-point energy unless they say so. The slab is Mo84, with its lowest 42 atoms held, in a cell of 1.20 nm² by 27.5 Å, with a dipole correction. Its k-mesh is 2×2 shifted for structures and 3×3 shifted for energies, which are extrapolated from a Gaussian smearing of 0.2 eV. Each energy had a search for lower electronic states. rev-vdW-DF2's also tested for a magnet, and the other methods have spin only where it found one. Wavenumbers are with the slab held still, so by the reduced mass the stretch of a bond to one of its atoms is too low, by up to about half where that atom is much the lighter. Reactants and products are each at their lowest found, and apart, from runs that aren't among those timed here. Atoms count as bonded within 1.22 times the sum of their covalent radii plus 0.1 Å, and hollows of different stacking aren't told apart.", "search": "The learned potential PET-MAD began 36 scans and 80 guesses with the bonds half made, and refined the lowest, which it also tried at 24 other places. Another learned potential climbed from 32 copies of the lowest tops. DFT tried 1 of the lowest paths, and a lower one may exist. Moves between sites and conformers are taken to be faster than the step. One calculator jumped between all these structures, which is the likely cause of any warning on its trajectory's energy.", "known_errors": ["Against 15 barriers of small molecules on Ru, Rh, Ir and NiAl, derived from measurements (three are those of functionals that match molecular beams, one of them RPBE), the mean absolute error was 0.41 eV (46% of the mean size) in rev-vdW-DF2, 0.50 (55%) in r²SCAN+rVV10, 0.35 (39%) in optB88-vdW and 0.16 (18%) in RPBE. On average rev-vdW-DF2 put the 7 from the gas 0.56 eV (77%) too low, the 5 splittings on the surface 0.29 eV (31%) too low and the 3 recombinations 0.28 eV (22%) too high. In rev-vdW-DF2, 29 differences between them of over 0.2 eV (0.87 on average) were 58% off, and 86% had the right sign. So rev-vdW-DF2 missed our pass mark (0.2 eV and 25%, with differences under 50% off and 85% right in sign). RPBE met it. Trends between faces are barely tested. No measured case had a halogen, a precursor or a large ligand, or was on Mo or a silicide.", "In all 26 whole reactions that were checked against tabulated enthalpies (of metal halides, carbonyls and RuO₄), all four methods put the way from the gaseous precursor to the film too far uphill, by a mean 1.6 to 1.9 eV a molecule (47% to 57% of the mean size). Their spread doesn't show this error, and how it's shared among the steps is unknown.", "A random 162 steps were searched again on PET-MAD alone, about three times as hard and from another seed. In rev-vdW-DF2 its top was over 0.1 eV lower (about 14% of a typical barrier) in 24, and that much higher in 11. Only 10 of the lower ones were converged saddles that lead to the products, and those were at most 0.5 eV lower.", "As a test of the program alone, VASP made r²SCAN+rVV10 single points on the same structures for 1099 steps of smaller fragments without spin. Its barriers differed from our DFT code's by a mean 0.004 eV (0.6% of their mean size), and by at most 0.03."], "outcome": "The top is a saddle that was converged on DFT's forces, with a negative curvature along its mode. DFT relaxations from its two sides gave the structures before and after it. Those could stop at 0.05 eV/Å, so either may be a shelf and no true minimum. The saddle's mode hardly changes the reacting Mo–Cl or Cl–H distance, so it's mainly another motion, such as a turn, a slide or an approach to the slab.", "top_above_the_reactants_eV": {"rev-vdW-DF2": 2.54, "r²SCAN+rVV10": 2.8, "optB88-vdW": 2.56, "RPBE": 2.49, "range": "0.31 eV, 12% of their mean size (0.26 eV without RPBE)"}, "rates": {"about": "By transition-state theory, at kT/h over the highest in free energy of the top and the two sides, with no tunnelling, diffusion or count of equivalent paths. Where two fragments meet, a constant is per site, and is to be multiplied by both coverages. The adsorbate's atoms vibrate harmonically on a rigid slab, with imaginary modes and those under 50 cm⁻¹ raised to that, which understates the entropy of what is loosely bound.", "°C": [200, 300, 400], "forward": {"rev-vdW-DF2_zero_point_change_to_the_top_eV": 0.0, "rev-vdW-DF2_prefactor_over_the_top_at_300_°C_per_s": "7.8e+13", "log10_rate_constant_per_s": {"rev-vdW-DF2": [-13.3, -8.5, -5.1], "r²SCAN+rVV10": [-16.1, -10.8, -7.0], "optB88-vdW": [-13.4, -8.6, -5.2], "RPBE": [-12.8, -8.0, -4.7], "range": [3.3, 2.8, 2.3], "range_without_RPBE": [2.8, 2.3, 1.9]}}}, "in_rev-vdW-DF2": {"apart": {"MoCl*": "Mo to 7 Mo; Cl to 1 Mo", "H*": "H to 2 Mo", "Mo*": "Mo to 7 Mo"}, "along_the_path": {"before": {"eV_against_the_top_on_the_structures_mesh": -2.45, "parting_Mo1–Cl2_Å": 2.45, "forming_Cl2–H3_Å": 3.49, "bonded": "Mo to 7 Mo; Cl to 1 Mo; H to 3 Mo"}, "top": {"eV_against_the_top_on_the_structures_mesh": 0.0, "parting_Mo1–Cl2_Å": 4.01, "forming_Cl2–H3_Å": 1.31, "bonded": "Mo to 7 Mo; Cl to 1 Mo"}, "after": {"eV_against_the_top_on_the_structures_mesh": -0.03, "parting_Mo1–Cl2_Å": 4.12, "forming_Cl2–H3_Å": 1.32, "bonded": "Mo to 7 Mo; Cl to 1 Mo"}}, "at_the_top": {"bonds_to_the_slab_Å": {"Mo1–Mo(s)": [2.41, 2.65, 2.66, 2.67, 2.99, 3.03, 3.04], "Cl2–Mo(s)": [2.77]}, "own_bonds_Å": {"Cl2–H3": 1.31}, "bader_charge_e": -0.22, "bader_charges_e": {"Mo1": -0.18, "Cl2": -0.32, "H3": 0.28}, "work_function_eV": {"clean": 4.27, "with_it": 3.99}, "d_band_centre_of_the_bonded_atoms_when_clean_eV": -0.17, "largest_move_of_a_slab_atom_Å": 0.13, "wavenumbers_cm-1": "157i 32 51 103 118 121 204 236 2650", "structure_Å": "Mo1 0.00 0.00 0.85; Cl2 -1.98 -2.97 2.67; H3 -0.70 -2.82 2.91; Mo(s) -0.02 -0.04 -1.56; Mo(s) 0.82 -2.50 -0.67; Mo(s) 1.69 1.93 -0.70; Mo(s) -2.58 0.44 -0.68; Mo(s) -1.67 -1.94 0.11; Mo(s) 2.49 -0.52 0.06; Mo(s) -0.86 2.38 0.05"}}, "notes": ["HCl* has no energy, as it relaxed to Cl* + H*."], "doubts": ["Some of these results are doubtful; see the notes after them."], "notes_on_the_results": {"doubts": ["No minimum was found for HCl on this face, so the barrier leaves out the products. With HCl as a gas they lie 2.83 eV above the reactants in rev-vdW-DF2, and 0.29 eV above this top, so freeing it takes at least that much more."]}, "run_times": ["a search for a fragment's poses with the learned potential PET-MAD (86 atoms): 90 s on 16 vCPUs (AMD EPYC).", "a search for a step's saddles with the learned potential PET-MAD (87 atoms): 4,231 s on 16 vCPUs (Intel Xeon).", "rev-vdW-DF2 search for a saddle and its ends in our DFT code, with the learned potential PET-MAD choosing the steps, 2 runs (87 atoms): 289 to 6,541 s each on 16 vCPUs (AMD EPYC, Intel Xeon).", "rev-vdW-DF2 relaxation of a slab in our DFT code (84 atoms): 71 s on 16 vCPUs (Intel Xeon).", "rev-vdW-DF2 single point on a slab in our DFT code, with a search for lower electronic states, 3 runs (84 to 87 atoms): 73 to 1,269 s each on 16 vCPUs (AMD EPYC, Intel Xeon).", "r²SCAN+rVV10 single point on a slab in our DFT code, with a search for lower electronic states, 2 runs (84 to 87 atoms): 220 to 746 s each on 16 vCPUs (AMD EPYC, Intel Xeon).", "optB88-vdW single point on a slab in our DFT code, with a search for lower electronic states, 2 runs (84 to 87 atoms): 70 to 271 s each on 16 vCPUs (AMD EPYC, Intel Xeon).", "RPBE single point on a slab in our DFT code, with a search for lower electronic states, 2 runs (84 to 87 atoms): 80 to 240 s each on 16 vCPUs (AMD EPYC, Intel Xeon).", "searches for saddles and their ends with a learned potential, and not DFT (87 atoms): 29 s on one shared H100.", "rev-vdW-DF2 force constants of an adsorbate by finite differences in our DFT code (87 atoms): 289 s on 16 vCPUs (AMD EPYC)."]}